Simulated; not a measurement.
{"formula": "Ba2Cu3O4Cl2", "space_group": "I4/mmm", "property": "relaxed structure and ground state", "method": {"name": "vdW-DF3-opt2", "program": "VASP 6.6.1", "in_general": "The crystal is relaxed with density functional theory in VASP, a plane-wave PAW code, using vdW-DF3-opt2, a nonlocal van der Waals functional, with spin. DFT starts from a learned potential's guess (PET-MAD or PET-OMat) where that lies near the starting structure, and from the starting structure too where the guess goes far. A few collinear magnetic orders are tried wherever a moment survives, and the relaxation keeps the starting symmetry unless such an order lowers it. All this is at 0 K, for perfectly ordered crystals, without zero-point energy, spin–orbit coupling or a Hubbard U. VASP gives the energies, forces and stresses, and our own optimiser moves the atoms and the cell, with the stress corrected for the finite cutoff.", "caveats": ["The ground state's runs didn't search the filling of the open d or f shell, so a state of lower energy, perhaps with a gap, may have been missed."]}, "values": {"volume_Å3_per_atom": 19.15, "density_g_per_cm3": 4.73, "formation_energy_eV_per_atom": -1.7, "band_gap_eV": 0.0, "magnetic_order": "ferromagnetic", "net_spin_moment_μB_per_formula_unit": 0.8, "largest_atomic_spin_moment_μB": 0.42}, "structure": {"cell": {"a": 5.524, "c": 13.807}, "sites": [["Ba", "4e", 0, 0, 0.36], ["Cu", "2a", 0, 0, 0], ["Cu", "4c", 0, 0.5, 0], ["O", "8h", 0.2449, 0.2449, 0], ["Cl", "4d", 0, 0.5, 0.25]], "relaxed_in": "vdW-DF3-opt2", "starting_structure": "a measured one from the Crystallography Open Database", "before_relaxation": {"space_group": "I4/mmm", "cell": {"a": 5.517, "c": 13.808}, "sites": [["Ba", "4e", 0, 0, 0.36], ["Cu", "2a", 0, 0, 0], ["Cu", "4c", 0, 0.5, 0], ["O", "8h", 0.25, 0.25, 0], ["Cl", "4d", 0, 0.5, 0.25]]}}, "measured": ["Measured at an unlisted temperature: a = 5.517 Å and c = 13.808 Å (Kipka and Müller-Buschbaum, Zeitschrift für anorganische und allgemeine Chemie, 1976; COD 2002172). The relaxed volume is 0.2% larger. In the measured cell, the relaxed fractional coordinates put every atom within 0.04 Å of its measured place."], "notes_on_the_results": {"notes": ["Relaxed Ba₂Cu₃O₄Cl₂: space group I4/mmm, 11 atoms in the primitive cell, 19.15 Å³ per atom, 4.73 g/cm³", "Neighbours: Ba has 4 O at 2.78 Å and 4 Cl at 3.15 Å. Cu1 has 4 O at 1.91 Å [CuO₄ square]. Cu2 has 4 O at 1.95 Å [CuO₄ square]. O has 3 Cu (1 at 1.91 and 2 at 1.95 Å) and 2 Ba at 2.78 Å. Cl has 4 Ba at 3.15 Å. The shortest Cu–Cu distance is 2.76 Å, Ba–Cu 3.37 Å and Ba–Ba 3.87 Å.", "Formation energy: −1.700 eV per atom, from bcc Ba (space group Im-3m), fcc Cu (space group Fm-3m), O₂ molecules and Cl₂ molecules.", "Magnetism: undecided, since the lowest states are too close to rank with confidence. One has opposed spins and no net moment, and the results here are for another, which is ferromagnetic, with a net moment of 0.80 μB per formula unit (μ₀M = 0.044 T). The moments within atomic spheres, whose radii are about 0.4 of each atom's shortest bond and so grow with it, are Cu1 0.42, O 0.07 μB.", "No state is clearly lower than this one, of those found from 12 collinear starts. On the structure relaxed from parallel spins, rougher runs with fewer k-points give the states these energies in meV per magnetic atom, by the share of Cu1–Cu1 pairs that are opposed: none at 5.52 Å and all at 7.93 Å, −0.8; parallel, 0; 3/4 at 5.52 Å and half at 7.93 Å (0.3 μB on Cu), +9.6; all at 5.52 Å and half at 7.93 Å (0.3 μB on Cu), +15.1. With the full k-points, and relaxed only where that promised a gain, the best other state lies 0.2 meV per magnetic atom lower. That is within these runs' error, and here parallel spins are shown. The list leaves out the state without moments, which lies at +39. The atoms that count as magnetic here are 1/3 of the Cu.", "Band gap (vdW-DF3-opt2): none, so it is a metal. Its electrons could fill whole bands, but these overlap the next by at least 0.93 eV. The density of states at the Fermi level, averaged over about 0.1 eV, is 0.24 per eV per atom. Its spin polarisation is 47%, in favour of the majority spin."]}, "run_times": {"this_calculation": ["VASP, vdW-DF3-opt2 single point, 12 runs (11 atoms): from 37 s (75 k-points, light settings) to 3.2 min (200 k-points, spin-polarised) on 16 vCPUs, summing to 21 min.", "VASP, vdW-DF3-opt2 single point, 5 runs (spin-polarised): from 2.1 min (22 atoms, 32 k-points, light settings) to 54 min (44 atoms, 64 k-points, light settings) on 32 vCPUs, summing to 69 min.", "The learned potential PET-OMat, finite-difference Hessian to precondition DFT's relaxation (11 atoms): 12 s on 4 vCPUs (Intel Xeon).", "VASP, vdW-DF3-opt2 relaxation (11 atoms, 147 k-points, spin-polarised, 4 steps): 8.5 min on 16 vCPUs (AMD EPYC).", "VASP, vdW-DF3-opt2 single point with band energies (11 atoms, 200 k-points, bands at 60 k-points, spin-polarised): 4.1 min on 16 vCPUs (AMD EPYC).", "Together these used 46 vCPU-hours."]}}